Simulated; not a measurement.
{"formula": "PbCrO(BO3)", "space_group": "Pnma", "property": "infrared spectrum", "method": {"name": "r²SCAN+U (U = 1 eV on Cr), from the harmonic vibrations at Γ and the Born charges, with those charges from Berry phases, and with the electronic permittivity in HSE06", "program": "dft", "known_error": "In our tests of r²SCAN on 200 measured infrared and Raman lines of 41 crystals, half of the frequencies were within 1.6% and nine in ten within 7%, soft ones worst, but no intensity was compared with a measurement; none of those tests was on a magnet."}, "notes": ["In our tests HSE06's electronic permittivity was 5% below the measured one in MnO, and 7 to 25% below PBEsol+U's in four oxides.", "By symmetry, the optical modes are 11Ag + 7B1g + 11B2g + 7B3g, seen in Raman spectra alone; 13B1u + 9B2u + 13B3u, seen in infrared spectra alone; and 10Au, seen in neither.", "Only a few kinds of bond are examined in naming a mode's motion, so it may also stretch others.", "The lines are at their harmonic, transverse frequencies. Stability away from Γ wasn't calculated. Intensities are areas, averaged over directions and for a mole of the formula as it's written. A relative one has the largest as 100, and is null where symmetry forbids the line. Brackets give the direction of the field that is absorbed. Only the main shares of the kinetic energy are given.", "The values leave out spin–orbit coupling.", "The remaining notes are on the crystal's structure and ground state.", "In our tests on oxides, the gap in r²SCAN with a U missed measured ones by 0.5 eV on average, and was about as often too wide as too narrow.", "With spin–orbit coupling a gap in r²SCAN+U is usually too narrow, so it needn't be nearer the real one than the gap without.", "r²SCAN+U can choose the wrong magnetic order, or give one to a crystal that really has none."], "structure": {"cell": {"a": 7.079, "b": 5.974, "c": 8.087}, "sites": [["Pb", "4c", 0.0698, 0.25, 0.3654], ["Cr", "4a", 0, 0, 0], ["B", "4c", 0.276, 0.25, 0.7652], ["O", "4c", 0.1688, 0.25, 0.9084], ["O", "4c", 0.3973, 0.25, 0.3772], ["O", "8d", 0.1695, 0.5501, 0.195]], "relaxed_in": "r²SCAN+U (U = 1 eV on Cr)", "starting_structure": "a measured one from the Crystallography Open Database"}, "values": {"infrared_active_lines": 35, "strongest_line_cm-1": 1233, "its_intensity_km_per_mol": 1833, "total_intensity_km_per_mol": 6589, "highest_polar_longitudinal_frequency_cm-1": 1332, "lines": [{"frequency_cm-1": 58, "symmetry": "Au", "relative_intensity": null, "raman_active": false, "kinetic_energy": "Pb 97%"}, {"frequency_cm-1": 59, "symmetry": "Ag", "relative_intensity": null, "raman_active": true, "kinetic_energy": "Pb 95%"}, {"frequency_cm-1": 71, "symmetry": "B3g", "relative_intensity": null, "raman_active": true, "kinetic_energy": "Pb 98%"}, {"frequency_cm-1": 72, "symmetry": "B1g", "relative_intensity": null, "raman_active": true, "kinetic_energy": "Pb 97%"}, {"frequency_cm-1": 84, "symmetry": "B3u (∥ a)", "relative_intensity": 0, "raman_active": false, "kinetic_energy": "Pb 87%"}, {"frequency_cm-1": 94, "symmetry": "B2u (∥ b)", "relative_intensity": 1, "raman_active": false, "kinetic_energy": "O 33%, Cr 32%, Pb 32%"}, {"frequency_cm-1": 95, "symmetry": "B1u (∥ c)", "relative_intensity": 0, "raman_active": false, "kinetic_energy": "Pb 95%"}, {"frequency_cm-1": 99, "symmetry": "B2g", "relative_intensity": null, "raman_active": true, "kinetic_energy": "Pb 92%"}, {"frequency_cm-1": 106, "symmetry": "Ag", "relative_intensity": null, "raman_active": true, "kinetic_energy": "Pb 81%, O 16%"}, {"frequency_cm-1": 113, "symmetry": "B3u (∥ a)", "relative_intensity": 6, "raman_active": false, "kinetic_energy": "Pb 39%, O 29%, Cr 26%"}, {"frequency_cm-1": 118, "symmetry": "B2g", "relative_intensity": null, "raman_active": true, "kinetic_energy": "Pb 99%"}, {"frequency_cm-1": 164, "symmetry": "B1u (∥ c)", "relative_intensity": 2, "raman_active": false, "kinetic_energy": "O 46%, Cr 30%, Pb 20%"}, {"frequency_cm-1": 169, "symmetry": "Au", "relative_intensity": null, "raman_active": false, "kinetic_energy": "O 65%, Cr 35%", "motion": "turns BO₃ groups"}, {"frequency_cm-1": 170, "symmetry": "Ag", "relative_intensity": null, "raman_active": true, "kinetic_energy": "O 64%, Pb 22%", "motion": "shifts BO₃ groups"}, {"frequency_cm-1": 176, "symmetry": "B1u (∥ c)", "relative_intensity": 2, "raman_active": false, "kinetic_energy": "O 43%, Cr 36%, Pb 16%"}, {"frequency_cm-1": 185, "symmetry": "Au", "relative_intensity": null, "raman_active": false, "kinetic_energy": "Cr 73%, O 25%"}, {"frequency_cm-1": 188, "symmetry": "B2u (∥ b)", "relative_intensity": 2, "raman_active": false, "kinetic_energy": "O 66%, Cr 30%", "motion": "turns BO₃ groups"}, {"frequency_cm-1": 204, "symmetry": "B2g", "relative_intensity": null, "raman_active": true, "kinetic_energy": "O 90%", "motion": "turns BO₃ groups"}, {"frequency_cm-1": 205, "symmetry": "B3g", "relative_intensity": null, "raman_active": true, "kinetic_energy": "O 98%", "motion": "turns BO₃ groups"}, {"frequency_cm-1": 207, "symmetry": "B1g", "relative_intensity": null, "raman_active": true, "kinetic_energy": "O 97%", "motion": "turns BO₃ groups"}, {"frequency_cm-1": 251, "symmetry": "Au", "relative_intensity": null, "raman_active": false, "kinetic_energy": "Cr 47%, O 44%"}, {"frequency_cm-1": 251, "symmetry": "B3u (∥ a)", "relative_intensity": 0, "raman_active": false, "kinetic_energy": "O 67%", "motion": "shifts BO₃ groups"}, {"frequency_cm-1": 268, "symmetry": "B2u (∥ b)", "relative_intensity": 0, "raman_active": false, "kinetic_energy": "Cr 75%, O 22%"}, {"frequency_cm-1": 274, "symmetry": "B1u (∥ c)", "relative_intensity": 0, "raman_active": false, "kinetic_energy": "O 68%, B 17%", "motion": "shifts BO₃ groups"}, {"frequency_cm-1": 275, "symmetry": "B3u (∥ a)", "relative_intensity": 0, "raman_active": false, "kinetic_energy": "Cr 48%, O 45%"}, {"frequency_cm-1": 281, "symmetry": "B2g", "relative_intensity": null, "raman_active": true, "kinetic_energy": "O 84%, B 16%", "motion": "shifts BO₃ groups"}, {"frequency_cm-1": 283, "symmetry": "B2u (∥ b)", "relative_intensity": 3, "raman_active": false, "kinetic_energy": "Cr 70%, O 29%"}, {"frequency_cm-1": 291, "symmetry": "Au", "relative_intensity": null, "raman_active": false, "kinetic_energy": "Cr 60%, O 37%"}, {"frequency_cm-1": 298, "symmetry": "B1g", "relative_intensity": null, "raman_active": true, "kinetic_energy": "O 84%", "motion": "shifts BO₃ groups"}, {"frequency_cm-1": 298, "symmetry": "B3g", "relative_intensity": null, "raman_active": true, "kinetic_energy": "O 83%, B 15%", "motion": "shifts BO₃ groups"}, {"frequency_cm-1": 314, "symmetry": "Ag", "relative_intensity": null, "raman_active": true, "kinetic_energy": "O 99%", "motion": "turns BO₃ groups"}, {"frequency_cm-1": 327, "symmetry": "Au", "relative_intensity": null, "raman_active": false, "kinetic_energy": "O 67%, Cr 25%"}, {"frequency_cm-1": 335, "symmetry": "B3u (∥ a)", "relative_intensity": 2, "raman_active": false, "kinetic_energy": "O 88%", "motion": "turns BO₃ groups"}, {"frequency_cm-1": 345, "symmetry": "B2u (∥ b)", "relative_intensity": 19, "raman_active": false, "kinetic_energy": "O 67%, Cr 23%"}, {"frequency_cm-1": 366, "symmetry": "B1u (∥ c)", "relative_intensity": 0, "raman_active": false, "kinetic_energy": "O 60%, Cr 37%"}, {"frequency_cm-1": 376, "symmetry": "Ag", "relative_intensity": null, "raman_active": true, "kinetic_energy": "O 81%, B 19%", "motion": "shifts BO₃ groups"}, {"frequency_cm-1": 382, "symmetry": "Ag", "relative_intensity": null, "raman_active": true, "kinetic_energy": "O 98%"}, {"frequency_cm-1": 392, "symmetry": "B1u (∥ c)", "relative_intensity": 5, "raman_active": false, "kinetic_energy": "Cr 70%, O 27%"}, {"frequency_cm-1": 393, "symmetry": "B3g", "relative_intensity": null, "raman_active": true, "kinetic_energy": "O 99%", "motion": "turns BO₃ groups"}, {"frequency_cm-1": 400, "symmetry": "B3u (∥ a)", "relative_intensity": 3, "raman_active": false, "kinetic_energy": "Cr 79%, O 20%", "motion": "stretches Cr–O"}, {"frequency_cm-1": 402, "symmetry": "B2g", "relative_intensity": null, "raman_active": true, "kinetic_energy": "O 79%, B 20%", "motion": "shifts BO₃ groups"}, {"frequency_cm-1": 412, "symmetry": "B2u (∥ b)", "relative_intensity": 0, "raman_active": false, "kinetic_energy": "O 79%, Cr 21%", "motion": "turns BO₃ groups"}, {"frequency_cm-1": 415, "symmetry": "Au", "relative_intensity": null, "raman_active": false, "kinetic_energy": "O 74%, Cr 26%", "motion": "turns BO₃ groups"}, {"frequency_cm-1": 425, "symmetry": "B1u (∥ c)", "relative_intensity": 15, "raman_active": false, "kinetic_energy": "O 56%, Cr 36%", "motion": "stretches Cr–O"}, {"frequency_cm-1": 429, "symmetry": "B3u (∥ a)", "relative_intensity": 0, "raman_active": false, "kinetic_energy": "O 58%, Cr 35%"}, {"frequency_cm-1": 434, "symmetry": "B1g", "relative_intensity": null, "raman_active": true, "kinetic_energy": "O 99%", "motion": "turns BO₃ groups"}, {"frequency_cm-1": 443, "symmetry": "B3u (∥ a)", "relative_intensity": 27, "raman_active": false, "kinetic_energy": "O 62%, Cr 36%"}, {"frequency_cm-1": 459, "symmetry": "B2g", "relative_intensity": null, "raman_active": true, "kinetic_energy": "O 95%"}, {"frequency_cm-1": 495, "symmetry": "B1u (∥ c)", "relative_intensity": 16, "raman_active": false, "kinetic_energy": "O 82%, Cr 18%"}, {"frequency_cm-1": 536, "symmetry": "Ag", "relative_intensity": null, "raman_active": true, "kinetic_energy": "O 99%", "motion": "stretches Cr–O"}, {"frequency_cm-1": 541, "symmetry": "B2u (∥ b)", "relative_intensity": 29, "raman_active": false, "kinetic_energy": "O 72%, Cr 28%", "motion": "stretches Cr–O"}, {"frequency_cm-1": 546, "symmetry": "Au", "relative_intensity": null, "raman_active": false, "kinetic_energy": "O 71%, Cr 29%", "motion": "stretches Cr–O"}, {"frequency_cm-1": 551, "symmetry": "B2g", "relative_intensity": null, "raman_active": true, "kinetic_energy": "O 97%", "motion": "stretches Cr–O"}, {"frequency_cm-1": 553, "symmetry": "B3g", "relative_intensity": null, "raman_active": true, "kinetic_energy": "O 99%", "motion": "stretches Cr–O"}, {"frequency_cm-1": 569, "symmetry": "B1u (∥ c)", "relative_intensity": 12, "raman_active": false, "kinetic_energy": "O 64%, Cr 35%", "motion": "stretches Cr–O"}, {"frequency_cm-1": 573, "symmetry": "B1g", "relative_intensity": null, "raman_active": true, "kinetic_energy": "O 98%", "motion": "stretches Cr–O"}, {"frequency_cm-1": 585, "symmetry": "B3u (∥ a)", "relative_intensity": 7, "raman_active": false, "kinetic_energy": "O 78%, Cr 17%", "motion": "stretches Cr–O"}, {"frequency_cm-1": 644, "symmetry": "B2g", "relative_intensity": null, "raman_active": true, "kinetic_energy": "O 90%", "motion": "bends BO₃ groups"}, {"frequency_cm-1": 644, "symmetry": "Ag", "relative_intensity": null, "raman_active": true, "kinetic_energy": "O 80%, B 20%", "motion": "bends BO₃ groups"}, {"frequency_cm-1": 647, "symmetry": "B1u (∥ c)", "relative_intensity": 1, "raman_active": false, "kinetic_energy": "O 90%", "motion": "bends BO₃ groups"}, {"frequency_cm-1": 657, "symmetry": "B3u (∥ a)", "relative_intensity": 0, "raman_active": false, "kinetic_energy": "O 68%, B 19%", "motion": "bends BO₃ groups"}, {"frequency_cm-1": 658, "symmetry": "B1g", "relative_intensity": null, "raman_active": true, "kinetic_energy": "O 93%", "motion": "bends BO₃ groups"}, {"frequency_cm-1": 671, "symmetry": "Au", "relative_intensity": null, "raman_active": false, "kinetic_energy": "O 90%", "motion": "bends BO₃ groups"}, {"frequency_cm-1": 674, "symmetry": "B2u (∥ b)", "relative_intensity": 2, "raman_active": false, "kinetic_energy": "O 89%", "motion": "bends BO₃ groups"}, {"frequency_cm-1": 684, "symmetry": "B3g", "relative_intensity": null, "raman_active": true, "kinetic_energy": "O 92%", "motion": "bends BO₃ groups"}, {"frequency_cm-1": 697, "symmetry": "Ag", "relative_intensity": null, "raman_active": true, "kinetic_energy": "B 68%, O 32%", "motion": "bends BO₃ groups"}, {"frequency_cm-1": 698, "symmetry": "B3u (∥ a)", "relative_intensity": 6, "raman_active": false, "kinetic_energy": "B 66%, O 33%", "motion": "bends BO₃ groups"}, {"frequency_cm-1": 712, "symmetry": "B1u (∥ c)", "relative_intensity": 4, "raman_active": false, "kinetic_energy": "B 79%, O 21%", "motion": "bends BO₃ groups"}, {"frequency_cm-1": 721, "symmetry": "B2g", "relative_intensity": null, "raman_active": true, "kinetic_energy": "B 73%, O 27%", "motion": "bends BO₃ groups"}, {"frequency_cm-1": 947, "symmetry": "B2g", "relative_intensity": null, "raman_active": true, "kinetic_energy": "O 100%", "motion": "stretches B–O symmetrically"}, {"frequency_cm-1": 954, "symmetry": "B3u (∥ a)", "relative_intensity": 0, "raman_active": false, "kinetic_energy": "O 98%", "motion": "stretches B–O symmetrically"}, {"frequency_cm-1": 954, "symmetry": "B1u (∥ c)", "relative_intensity": 0, "raman_active": false, "kinetic_energy": "O 99%", "motion": "stretches B–O symmetrically"}, {"frequency_cm-1": 955, "symmetry": "Ag", "relative_intensity": null, "raman_active": true, "kinetic_energy": "O 100%", "motion": "stretches B–O symmetrically"}, {"frequency_cm-1": 1218, "symmetry": "B3u (∥ a)", "relative_intensity": 40, "raman_active": false, "kinetic_energy": "B 74%, O 26%", "motion": "stretches B–O antisymmetrically"}, {"frequency_cm-1": 1219, "symmetry": "B1u (∥ c)", "relative_intensity": 52, "raman_active": false, "kinetic_energy": "B 76%, O 24%", "motion": "stretches B–O antisymmetrically"}, {"frequency_cm-1": 1220, "symmetry": "Ag", "relative_intensity": null, "raman_active": true, "kinetic_energy": "B 73%, O 27%", "motion": "stretches B–O antisymmetrically"}, {"frequency_cm-1": 1225, "symmetry": "Au", "relative_intensity": null, "raman_active": false, "kinetic_energy": "B 75%, O 25%", "motion": "stretches B–O antisymmetrically"}, {"frequency_cm-1": 1233, "symmetry": "B2u (∥ b)", "relative_intensity": 100, "raman_active": false, "kinetic_energy": "B 75%, O 25%", "motion": "stretches B–O antisymmetrically"}, {"frequency_cm-1": 1255, "symmetry": "B3g", "relative_intensity": null, "raman_active": true, "kinetic_energy": "B 73%, O 27%", "motion": "stretches B–O antisymmetrically"}, {"frequency_cm-1": 1255, "symmetry": "B1g", "relative_intensity": null, "raman_active": true, "kinetic_energy": "B 73%, O 27%", "motion": "stretches B–O antisymmetrically"}, {"frequency_cm-1": 1303, "symmetry": "B2g", "relative_intensity": null, "raman_active": true, "kinetic_energy": "B 70%, O 30%", "motion": "stretches B–O antisymmetrically"}]}, "ground_state": {"method": "r²SCAN+U", "program": "dft", "energy_above_hull_meV_per_atom": 0, "magnetic_order": "antiferromagnetic"}, "notes_on_the_results": {"notes": ["The Born charges, as means over directions and each element's atoms, are 3.02 for Pb, 3.20 for Cr, 2.42 for B and −2.16 for O. A line's dipole needn't follow from the mean Born charges, since their principal values run from 2.58 to 3.82 for Pb, from 2.47 to 3.84 for Cr, from 0.66 to 3.40 for B and from −3.16 to −1.04 for O."]}, "run_times": {"this_property": ["r²SCAN+U finite-difference Γ-point phonons with their ground state (28 atoms, 48 k-points, spin-polarised): 12 min on 16 vCPUs (AMD EPYC).", "r²SCAN+U single point with Berry-phase polarisation, 26 runs (28 atoms, 80 k-points, spin-polarised): 15 to 64 s each on 16 vCPUs (AMD EPYC), summing to 18 min.", "HSE06 single point (28 atoms, 3×3×3 k-mesh, spin-polarised): 51 s on 16 vCPUs (AMD EPYC).", "HSE06 DFPT permittivity and Born charges with their ground state (28 atoms, 3×3×3 k-mesh, further k-points of its own for the field's response, spin-polarised): 8.9 min on 32 vCPUs (AMD EPYC).", "Together these used 13 vCPU-hours."]}}